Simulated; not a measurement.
{"formula": "ZnVF5", "space_group": "P2_1/c", "property": "magnetocrystalline anisotropy and orbital moments", "method": {"name": "r²SCAN with spin–orbit coupling, in the projected form, by second variation, without the spins' canting", "program": "dft", "known_error": "Our tests hardly cover such a crystal, and so don't give its error. r²SCAN has no unique form for spins that can tilt. On 60 random magnets with small cells, in the DFT code but with older PAW data and coarser k-meshes, the spin–orbit part in its multicollinear form, which we trust less, differed from the projected form's by a median of 21%, and had the other sign for 6."}, "notes": ["These values belong to the calculated collinear order, which may well not be the real one, and another order would have others.", "The anisotropy is for 0 K, and includes the dipolar energy. We haven't tested the orbital moments against measurements.", "The remaining notes are on the crystal's structure and ground state.", "In our tests on five chlorides and bromides, the gap in r²SCAN with a U was up to 1.5 eV too narrow. We have tested no fluoride, whose gap may be several eV too narrow.", "r²SCAN+U can choose the wrong magnetic order, or give one to a crystal that really has none."], "caution": "Some of these results are doubtful; see the notes after them.", "values": {"anisotropy_constant_MJ_per_m3": 0.027, "anisotropy_energy_meV_per_magnetic_atom": 0.014, "easy_axis": "[1 0 0.20]", "hard_axis": "[0.07 0 1]", "direction_is_clear_of_the_known_error": false, "spin_magnetisation_T": 0.27, "orbital_moments_μB": {"spins along [1 0 0.20]": {"V": -0.039}, "spins along b": {"V": -0.038}}}, "structure": {"cell": {"a": 5.02, "b": 9.695, "c": 7.467, "beta": 109.71}, "sites": [["Zn", "4e", 0.0292, 0.0125, 0.2351], ["V", "4e", 0.3937, 0.2425, 0.6231], ["F", "4e", 0.0824, 0.1186, 0.598], ["F", "4e", 0.1489, 0.1078, 1.0066], ["F", "4e", 0.2791, 0.6441, 0.3371], ["F", "4e", 0.3702, 0.5939, 0.7614], ["F", "4e", 0.35, 0.1749, 0.3604]], "relaxed_in": "r²SCAN+U (U = 1 eV on V)", "starting_structure": "a calculated one from the Materials Project"}, "ground_state": {"method": "r²SCAN+U", "program": "dft", "energy_above_hull_meV_per_atom": 43, "magnetic_order": "ferromagnetic", "kind_of_order_is_decided_in_this_method": false}, "notes_on_the_results": {"notes": ["These values may be far off, even in sign, since it is an insulator whose V has 2 of one spin's d orbitals, and none of the other's, over 80% full.", "Spin–orbit coupling is added to the collinear state by second variation. In r²SCAN the spin moments within atomic spheres are V 1.50 μB. This calculation leaves out the U, so its moments and gap differ from the ground state's. Without spin–orbit coupling, and on a rough k-mesh, the gap is about 1.2 eV.", "The easiest direction comes out as [1 0 0.20]. Spins along b cost 0.0142 meV per magnetic atom more, and along [0.07 0 1], the hardest, 0.1589. The barrier between the first two is K = 0.0266 MJ/m³. K is less than semilocal functionals usually miss by in an insulator, so which direction is easier isn't settled.", "In meV per magnetic atom, the energy along b less that along [1 0 0.20] is made of +0.0139 from spin–orbit coupling in second variation and +0.0003 from the dipolar fields between the atoms (without a sample's shape). Half the change in each element's spin–orbit energy is Zn +0.0001, V +0.0136, F +0.0001. That splits what two elements cause together equally between them, and would add up to the first part if second order were exact.", "Orbital moments are means over a site's atoms, projected on orthogonalised (Löwdin) atomic orbitals, in second variation, and positive where parallel to the atom's spin.", "The anisotropy field 2|K|/M would be 0.246 T and the hardness 0.67, but no field, magnetic hardness or energy product is given as a value, since K's sign isn't settled.", "The dipolar part is summed over the spin density of the run without spin–orbit coupling. It leaves out each atom's field on itself, taking an atom to be all the points that lie nearest to it. With touching spheres as the atoms, it would be +0.0012 meV per magnetic atom, in place of +0.0003.", "In its projected form, r²SCAN sees the spin density only along the direction that is being tested, so a tilt of the spins away from that direction has no exchange field. Symmetry lets the spins cant when they lie along some of these directions. The projected form leaves out the energy of that canting, which can exceed the whole anisotropy, and reverse its sign. Second variation in the multicollinear form, which includes canting but can also give an ion a false anisotropy, above all one of spin ½, doesn't hold here, since the spins respond too strongly in it.", "The finest k-mesh has 360 points, with a smearing of 0.05 eV. The directions are compared by their free energies at that smearing. The PAW data and the cutoff, of 627 eV, are the defaults of the DFT code.", "The remaining notes are on the crystal's structure and ground state.", "Another structure of this formula, one from the Materials Project in space group C2/c, lies 7 meV per atom below the crystal.", "The magnetic order is undecided, since the lowest states are too close to rank with confidence.", "The gap depends on the order: in r²SCAN+U and on the same k-points, another state, with opposed spins and no net moment, has a gap that is 0.07 eV wider."]}, "run_times": {"this_property": ["r²SCAN single point (28 atoms, 45 k-points, spin-polarised): 65 s on 4 vCPUs (Intel Xeon).", "NumPy and SciPy, dipolar sum over the spin density: 38 s on 4 vCPUs (Intel Xeon).", "r²SCAN single point with force-theorem magnetic anisotropy, continued from the converged state, 2 runs (28 atoms, 45 k-points, 360-point k-mesh for the non-self-consistent bands, spin-polarised): 6.2 to 9.0 min each on 4 vCPUs (Intel Xeon).", "Together these used 68 vCPU-minutes."]}}